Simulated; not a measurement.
{"step": "HCl* → Cl* + H*", "face": "RhAl(110)", "about": "Part of a network of reactions for the thermal atomic layer deposition of RhAl on itself. The slab was cut from the crystal at rev-vdW-DF2's lattice (a = 2.990 Å), and is 6.4 Å thick, with its lowest 50% of atoms held and Al and Rh outermost. In rev-vdW-DF2 it had the lowest surface energy of 8 endings of 5 low-index faces that aren't polar, each in its smallest cell, at chemical potentials midway between those of the film's equilibria with its two neighbouring solids. In rev-vdW-DF2's tests of this slab with Cl, CO and an adatom, a finer k-mesh than the energies' moved an energy of adsorption by up to 0.04 eV (2.3%), a wider cell (where the site was the same) by 0.009 eV (0.5%), and more held layers by 0.06 eV (3.7%), where the percentages are of those energies' mean size.", "method": "Plane-wave PAW DFT in our DFT code. rev-vdW-DF2 made the structures and vibrations, from starts that learned potentials proposed, and r²SCAN+rVV10, optB88-vdW and RPBE are single points on those structures. optB88-vdW is close kin to rev-vdW-DF2, so their agreement shows little, and RPBE has no dispersion, so it binds large fragments too weakly. A star marks what is adsorbed. Each fragment is alone in its cell on a clean face, where a film that grows is crowded and rough. Energies are electronic, with no zero-point energy unless they say so. The slab is Al32Rh32, with its lowest 32 atoms held, in a cell of 1.01 nm² by 22.5 Å, with a dipole correction. Its k-mesh is 2×2 shifted for structures and 3×3 for energies, which are extrapolated from a Gaussian smearing of 0.2 eV. Each energy had a search for lower electronic states. rev-vdW-DF2's also tested for a magnet, and the other methods have spin only where it found one. Wavenumbers are with the slab held still, so by the reduced mass the stretch of a bond to one of its atoms is too low, by up to about half where that atom is much the lighter. Reactants and products are each at their lowest found, and apart, from runs that aren't among those timed here. Free molecules and solids were relaxed in rev-vdW-DF2 too, in cells and meshes of their own, and each method has one cutoff for them and the slab. Atoms count as bonded within 1.22 times the sum of their covalent radii plus 0.1 Å, and hollows of different stacking aren't told apart.", "search": "The learned potential PET-MAD began 18 scans and 40 guesses with the bonds half made, and refined the lowest, which it also tried at 24 other places. Another learned potential climbed from 32 copies of the lowest tops. DFT tried 2 of the lowest paths, and a lower one may exist. Moves between sites and conformers are taken to be faster than the step. One calculator jumped between all these structures, which is the likely cause of any warning on its trajectory's energy.", "known_errors": ["Against 15 barriers of small molecules on Ru, Rh, Ir and NiAl, derived from measurements (three are those of functionals that match molecular beams, one of them RPBE), the mean absolute error was 0.41 eV (46% of the mean size) in rev-vdW-DF2, 0.50 (55%) in r²SCAN+rVV10, 0.35 (39%) in optB88-vdW and 0.16 (18%) in RPBE. On average rev-vdW-DF2 put the 7 from the gas 0.56 eV (77%) too low, the 5 splittings on the surface 0.29 eV (31%) too low and the 3 recombinations 0.28 eV (22%) too high. In rev-vdW-DF2, 29 differences between them of over 0.2 eV (0.87 on average) were 58% off, and 86% had the right sign. So rev-vdW-DF2 missed our pass mark (0.2 eV and 25%, with differences under 50% off and 85% right in sign). RPBE met it. Trends between faces are barely tested. No measured case had a halogen, a precursor or a large ligand, or was on Mo or a silicide.", "A random 162 steps were searched again on PET-MAD alone, about three times as hard and from another seed. In rev-vdW-DF2 its top was over 0.1 eV lower (about 14% of a typical barrier) in 24, and that much higher in 11. Only 10 of the lower ones were converged saddles that lead to the products, and those were at most 0.5 eV lower.", "As a test of the program alone, VASP made r²SCAN+rVV10 single points on the same structures for 1099 steps of smaller fragments without spin. Its barriers differed from our DFT code's by a mean 0.004 eV (0.6% of their mean size), and by at most 0.03."], "outcome": "The top is a saddle that was converged on DFT's forces, with a negative curvature along its mode. DFT relaxations from its two sides gave the structures before and after it. Those could stop at 0.05 eV/Å, so either may be a shelf and no true minimum.", "top_above_the_reactants_eV": {"rev-vdW-DF2": 0.06, "r²SCAN+rVV10": -0.02, "optB88-vdW": 0.12, "RPBE": 0.25, "range": "0.27 eV, 240% of their mean size (0.14 eV without RPBE)"}, "top_above_the_free_molecule_eV": {"rev-vdW-DF2": -0.19, "r²SCAN+rVV10": -0.28, "optB88-vdW": -0.17, "RPBE": 0.25, "range": "0.53 eV, 238% of their mean size (0.11 eV without RPBE)", "signs": "differ, but only by RPBE's"}, "reaction_energy_eV": {"rev-vdW-DF2": -1.51, "r²SCAN+rVV10": -1.77, "optB88-vdW": -1.45, "RPBE": -1.17, "range": "0.60 eV, 41% of their mean size (0.32 eV without RPBE)", "signs": "agree"}, "rates": {"about": "By transition-state theory, at kT/h over the highest in free energy of the top and the two sides, with no tunnelling, diffusion or count of equivalent paths. Where two fragments meet, a constant is per site, and is to be multiplied by both coverages. The adsorbate's atoms vibrate harmonically on a rigid slab, with imaginary modes and those under 50 cm⁻¹ raised to that, which understates the entropy of what is loosely bound.", "°C": [200, 300, 400], "forward": {"rev-vdW-DF2_zero_point_change_to_the_top_eV": -0.05, "rev-vdW-DF2_prefactor_over_the_top_at_300_°C_per_s": "1.5e+12", "log10_rate_constant_per_s": {"rev-vdW-DF2": [12.1, 12.1, 12.1], "r²SCAN+rVV10": [13.0, 12.8, 12.7], "optB88-vdW": [11.5, 11.6, 11.7], "RPBE": [10.1, 10.5, 10.7], "range": [2.9, 2.3, 2.0], "range_without_RPBE": [1.5, 1.2, 1.0]}}, "backward": {"rev-vdW-DF2_zero_point_change_to_the_top_eV": -0.05, "rev-vdW-DF2_prefactor_over_the_top_at_300_°C_per_s": "5.2e+13", "log10_rate_constant_per_s": {"rev-vdW-DF2": [-2.6, 0.3, 2.4], "r²SCAN+rVV10": [-4.4, -1.1, 1.1], "optB88-vdW": [-2.5, 0.4, 2.5], "RPBE": [-0.9, 1.7, 3.5], "range": [3.5, 2.8, 2.4], "range_without_RPBE": [1.9, 1.5, 1.4]}}, "from_the_gas": {"about": "Of an ideal gas that is trapped at every collision, and then either leaves or takes this step, on 15 sites a nm².", "collisions_per_site_and_s_at_10_Pa": [13000.0, 12000.0, 11000.0], "log10_chance_per_collision": {"rev-vdW-DF2": [-0.1, -0.1, -0.2], "r²SCAN+rVV10": [0.0, 0.0, 0.0], "optB88-vdW": [-0.1, -0.2, -0.3], "RPBE": [-3.9, -3.4, -3.1], "range": [3.9, 3.4, 3.1], "range_without_RPBE": [0.1, 0.2, 0.3]}}}, "in_rev-vdW-DF2": {"apart": {"HCl*": "no bond to the slab", "Cl*": "Cl to 1 Al and 2 Rh", "H*": "H to 1 Al and 2 Rh"}, "along_the_path": {"before": {"eV_against_the_top_on_the_structures_mesh": -0.11, "parting_Cl1–H2_Å": 1.33, "bonded": "no bond to the slab"}, "top": {"eV_against_the_top_on_the_structures_mesh": 0.0, "parting_Cl1–H2_Å": 1.52, "bonded": "Cl to 1 Rh; H to 1 Rh"}, "after": {"eV_against_the_top_on_the_structures_mesh": -0.97, "parting_Cl1–H2_Å": 2.94, "bonded": "Cl to 2 Al and 1 Rh; H to 1 Rh"}}, "at_the_top": {"bonds_to_the_slab_Å": {"Cl1–Rh(s)": [2.63], "H2–Rh(s)": [1.78]}, "own_bonds_Å": {"Cl1–H2": 1.52}, "bader_charge_e": -0.22, "bader_charges_e": {"Cl1": -0.36, "H2": 0.14}, "work_function_eV": {"clean": 5.05, "with_it": 5.17}, "d_band_centre_of_the_bonded_atoms_when_clean_eV": -1.61, "largest_move_of_a_slab_atom_Å": 0.1, "wavenumbers_cm-1": "177i 44 67 109 463 1281", "structure_Å": "Cl1 0.00 0.00 2.51; H2 0.97 -0.64 1.53; Rh(s) 0.36 -0.25 -0.09"}}, "notes": ["No barrier was sought between the gas and its adsorbed state."], "run_times": ["a search for a fragment's poses with the learned potential PET-MAD (66 atoms): 114 s on 16 vCPUs (AMD EPYC).", "a search for a step's saddles with the learned potential PET-MAD (66 atoms): 743 s on 16 vCPUs (Intel Xeon).", "rev-vdW-DF2 search for a saddle and its ends in our DFT code, with the learned potential PET-MAD choosing the steps, 2 runs (66 atoms): 118 to 1,970 s each on 16 vCPUs (Intel Xeon).", "rev-vdW-DF2 relaxation of a slab in our DFT code (64 atoms): 21 s on 16 vCPUs (AMD EPYC).", "rev-vdW-DF2 single point on a slab in our DFT code, with a search for lower electronic states, 3 runs (64 to 66 atoms): 12 to 139 s each on 16 vCPUs (AMD EPYC).", "r²SCAN+rVV10 single point on a slab in our DFT code, with a search for lower electronic states, 2 runs (64 to 66 atoms): 55 to 170 s each on 16 vCPUs (AMD EPYC, Intel Xeon).", "optB88-vdW single point on a slab in our DFT code, with a search for lower electronic states, 2 runs (64 to 66 atoms): 19 to 320 s each on 16 vCPUs (AMD EPYC, Intel Xeon).", "RPBE single point on a slab in our DFT code, with a search for lower electronic states, 2 runs (64 to 66 atoms): 16 to 23 s each on 16 vCPUs (AMD EPYC).", "searches for saddles and their ends with a learned potential, and not DFT (66 atoms): 18 s on one shared H100.", "rev-vdW-DF2 force constants of an adsorbate by finite differences in our DFT code (66 atoms): 151 s on 16 vCPUs (AMD EPYC)."]}